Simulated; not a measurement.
{"formula": "MgZrNi2", "space_group": "Fm-3m", "property": "magnetic moments under pressure", "method": {"name": "r²SCAN, from cells of slightly less and more volume with the shape and atoms relaxed, at 0 K", "program": "dft", "known_error": "In our tests of r²SCAN on three strongly magnetic metals, the net moment's fall with pressure was within 12% of the measured one in two of them, but three times too small in YFe₂, and in 29 crystals whose d ln m/d ln V was 1 or more, another meta-GGA found no magnetic order in half, and typically differed by a factor of two in the rest."}, "caution": "The crystal's structure or ground state is in some doubt; see the notes after the results.", "structure": {"cell": {"a": 6.209}, "sites": [["Mg", "4a", 0, 0, 0], ["Zr", "4b", 0.5, 0.5, 0.5], ["Ni", "8c", 0.25, 0.25, 0.25]], "relaxed_in": "r²SCAN", "starting_structure": "a calculated one from the Materials Project"}, "values": {"log_moment_slope_with_log_volume": 7.58, "hydrostatic_bulk_modulus_GPa": 128}, "ground_state": {"method": "r²SCAN", "program": "dft", "energy_above_hull_meV_per_atom": 39, "magnetic_order": "antiferromagnetic", "kind_of_order_is_decided_in_this_method": false}, "notes_on_the_results": {"notes": ["With 2% less and more volume (steps of 0.02 in ln V), and the shape and atoms relaxed, in the same magnetic order, the pressure changes by +2.67 and −2.45 GPa, which is a bulk modulus of 128 GPa.", "The integral of the spin density's size, which is 0.15 μB per atom, changes by −16.13% when squeezed and by +14.19% when stretched, so d ln m/d ln V is 7.58.", "The remaining notes are on the crystal's structure and ground state.", "The magnetic order is undecided, since the lowest states are too close to rank with confidence. Only some starts reach its moments, and DFT often gives such a metal moments that the real one lacks, so this one's may not be real."]}, "run_times": {"this_property": ["r²SCAN relaxation in a fixed cell, 5 runs (8 atoms, 864 k-points, spin-polarised): from 15 s (1 step) to 35 s (3 steps) on 16 vCPUs (AMD EPYC), summing to 1.8 min."]}}